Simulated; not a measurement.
{"formula": "NaCuNi2F8", "space_group": "Cmmm", "property": "band gap", "method": {"name": "HSE06, without phonons or spin–orbit coupling", "program": "dft", "known_error": "In our tests on 44 magnetic insulators of 3d metals, HSE06 missed the measured gap, mostly an edge of absorption, by 0.7 eV on average, and was usually too wide."}, "notes": ["Whether the gap is direct is judged in the zone of the magnetic cell, which is twice as large as the crystal's primitive cell and folds its bands.", "The remaining notes are on the crystal's structure and ground state.", "r²SCAN+U can choose the wrong magnetic order, or give one to a crystal that really has none."], "structure": {"cell": {"a": 6.565, "b": 6.679, "c": 6.217}, "sites": [["Na", "2a", 0, 0, 0], ["Cu", "2d", 0, 0, 0.5], ["Ni", "4l", 0, 0.5, 0.2512], ["F", "4i", 0, 0.319, 0], ["F", "4j", 0, 0.2939, 0.5], ["F", "8o", 0.2014, 0, 0.2828]], "relaxed_in": "r²SCAN+U (U = 2.4 eV on Ni)", "starting_structure": "a calculated one from the Alexandria database"}, "values": {"band_gap_eV": 1.7, "gap_type": "direct", "least_direct_gap_eV": 1.7, "sizes_of_the_largest_moments_within_atomic_spheres_μB": {"Ni": 1.71, "Cu": 1.25}}, "ground_state": {"method": "r²SCAN+U", "program": "dft", "energy_above_hull_meV_per_atom": 20, "band_gap_eV": 0.8, "magnetic_order": "antiferromagnetic"}, "notes_on_the_results": {"notes": ["The remaining notes are on the crystal's structure and ground state.", "The crystal's relaxation began in space group P2/m with 12 atoms in the primitive cell, and ended within 0.03 Å of the higher symmetry of space group Cmmm."]}, "run_times": {"this_property": ["HSE06 single point with band energies (24 atoms, 30 k-points, bands at 4 k-points, spin-polarised): 62 s on 16 vCPUs (Intel Xeon)."]}}